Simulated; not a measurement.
{"formula": "Bi2ScInO6", "space_group": "R3", "property": "electric field gradients and quadrupole couplings", "method": {"name": "r²SCAN", "program": "dft", "known_error": "In our tests on 74 crystals, 83 quadrupole couplings of various elements lay typically 10% from the measured ones, and within 25% four times in five, though small ones can be far off."}, "notes": ["The gradients are for atoms at rest. Vzz is the tensor's principal value of largest size. A coupling is the size of eQVzz/h, for the isotope's tabulated quadrupole moment Q (Stone, IAEA, INDC(NDS)-0833, 2021, and for Bi arXiv:2503.19488). A site's number counts its element's sites in the structure's order. The gradients are calculated with harder PAW data than usual, which can change the gradients at elements other than Bi by about a tenth.", "Spin–orbit coupling is left out, which can move the gradients at and beside Bi and In. In our tests it moved some heavy elements' by next to nothing, and Bi's in Bi₂Se₃ by over half.", "The remaining notes are on the crystal's structure and ground state.", "With spin–orbit coupling a gap in r²SCAN is usually too narrow, so it needn't be nearer the real one than the gap without."], "values": {"sites": {"Bi1": {"Vzz_1e21_V_per_m2": -38.7, "asymmetry": 0.0, "Vzz_axis": "along c", "isotope": "209Bi", "quadrupole_coupling_size_MHz": 395, "highest_NQR_line_MHz": 65.8}, "Bi2": {"Vzz_1e21_V_per_m2": -33.8, "asymmetry": 0.0, "Vzz_axis": "along c", "isotope": "209Bi", "quadrupole_coupling_size_MHz": 344, "highest_NQR_line_MHz": 57.4}, "Sc": {"Vzz_1e21_V_per_m2": 2.38, "asymmetry": 0.0, "isotope": "45Sc", "quadrupole_coupling_size_MHz": 12.7, "highest_NQR_line_MHz": 2.72}, "In": {"Vzz_1e21_V_per_m2": 5.53, "asymmetry": 0.0, "isotope": "115In", "quadrupole_coupling_size_MHz": 103, "highest_NQR_line_MHz": 17.2}, "O1": {"Vzz_1e21_V_per_m2": 3.85, "asymmetry": 0.57, "isotope": "17O", "quadrupole_coupling_size_MHz": 2.38, "highest_NQR_line_MHz": 0.677}, "O2": {"Vzz_1e21_V_per_m2": -4.72, "asymmetry": 0.62, "isotope": "17O", "quadrupole_coupling_size_MHz": 2.92, "highest_NQR_line_MHz": 0.822}}}, "structure": {"cell": {"a": 5.806, "c": 14.532}, "sites": [["Bi", "3a", 0, 0, 0], ["Bi", "3a", 0, 0, 0.4999], ["Sc", "3a", 0, 0, 0.2148], ["In", "3a", 0, 0, 0.7156], ["O", "9b", 0.0962, 0.3575, 0.2755], ["O", "9b", 0.0968, 0.7286, 0.777]], "relaxed_in": "r²SCAN", "starting_structure": "a calculated one from the Alexandria database"}, "ground_state": {"method": "r²SCAN", "program": "dft", "energy_above_hull_meV_per_atom": 31, "magnetic_order": "none"}, "notes_on_the_results": {"notes": ["By Löwdin's projections, Bi1's p orbital along the axis of Vzz holds 0.62 electrons, and the two across it 0.51 each on average; Bi2's p orbital along the axis of Vzz holds 0.60 electrons, and the two across it 0.52 each on average. These counts move charge from anions to cations, so they compare only between sites with like neighbours, and to about 0.03 electron. In our tests an imbalance of under 0.2 electron followed the gradient poorly.", "The remaining notes are on the crystal's structure and ground state.", "Without spin–orbit coupling, a wide gap in r²SCAN of an oxide of Bi is typically within about 10% of the measured edge of absorption."]}, "run_times": {"this_property": ["r²SCAN single point with electric field gradients (10 atoms, 320 k-points, 800 eV cutoff): 35 s on 4 vCPUs (AMD EPYC).", "r²SCAN single point (10 atoms, 320 k-points): 21 s on 4 vCPUs (AMD EPYC).", "Together these used 3.7 vCPU-minutes."]}}